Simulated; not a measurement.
{"formula": "NiIrCu2", "space_group": "C2/m", "property": "plasma frequency and Fermi velocity", "method": {"name": "r²SCAN", "program": "The DFT code and BoltzTraP2 26.3.1", "known_error": "In our tests on 28 metals, its plasma frequencies missed the measured ones by 13% in the median and were mostly too high, most of all in the magnets Fe and FeSn, at 1.7 and 2.6 times the measured."}, "notes": ["BoltzTraP2 interpolated the bands from 1132 irreducible k-points. The sums over the Fermi surface are at 300 K, without spin–orbit coupling. The plasma frequency is Drude's, unscreened. All electrons are taken to have one mean free path λ, which isn't calculated. Correlations that make electrons heavier are left out."], "values": {"plasma_frequency_eV": 5.04, "rms_fermi_velocity_1e5_m_per_s": 3.97, "resistivity_times_mean_free_path_1e-16_ohm_m2": 8.99, "lowest_plasma_frequency_eV": 2.82, "highest_plasma_frequency_eV": 6.54, "resistivity_times_mean_free_path_along_best_axis_1e-16_ohm_m2": 5.92, "resistivity_times_mean_free_path_along_worst_axis_1e-16_ohm_m2": 18.7}, "structure": {"cell": {"a": 8.603, "b": 2.564, "c": 4.439, "beta": 100.91}, "sites": [["Ni", "2a", 0, 0, 0], ["Ir", "2d", 0, 0.5, 0.5], ["Cu", "4i", 0.2523, 0, 0.7569]], "relaxed_in": "r²SCAN", "starting_structure": "a calculated one from the Alexandria database"}, "ground_state": {"method": "r²SCAN", "program": "dft", "energy_above_hull_meV_per_atom": 70, "magnetic_order": "none"}, "notes_on_the_results": {"notes": ["The plasma frequency is 6.54 eV along b, 5.04 along c and 2.82 normal to the bc plane, with a root mean square of 5.04. On their own k-mesh, these sums have 0.74 states per eV and atom at the Fermi level.", "The resistivity times λ is 5.92 × 10⁻¹⁶ Ω m² along b, 9.00 at 3° from c and 18.7 at 3° from the normal to the bc plane, with a harmonic mean of 8.99."]}, "run_times": {"this_property": ["r²SCAN single point with band energies, 4 runs (4 atoms, 972 k-points): from 19 s (bands at 566 k-points) to 23 s (bands at 320 k-points) on 4 vCPUs, summing to 84 s.", "BoltzTraP2, band interpolation and Boltzmann transport, 2 runs (4 atoms, 7 bands): 9 s (457 irreducible k-points) and 12 s (1,132 irreducible k-points) on 4 vCPUs (AMD EPYC).", "Together these used 7.0 vCPU-minutes."]}}